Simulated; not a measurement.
{"formula": "NbSb3(PO4)6", "space_group": "R3", "property": "electric field gradients and quadrupole couplings", "method": {"name": "r²SCAN", "program": "dft", "known_error": "In our tests on 74 crystals, 83 quadrupole couplings of various elements lay typically 10% from the measured ones, and within 25% four times in five, though small ones can be far off."}, "notes": ["The gradients are for atoms at rest. Vzz is the tensor's principal value of largest size. A coupling is the size of eQVzz/h, for the isotope's tabulated quadrupole moment Q (Stone, IAEA, INDC(NDS)-0833, 2021). A site's number counts its element's sites in the structure's order.", "Spin–orbit coupling is left out, which can move the gradients at and beside Sb. In our tests it moved some heavy elements' by next to nothing, and Bi's in Bi₂Se₃ by over half.", "The remaining notes are on the crystal's structure and ground state.", "The gap in r²SCAN is typically 20 to 30% too narrow, by our tests."], "values": {"sites": {"Nb": {"Vzz_1e21_V_per_m2": 3.31, "asymmetry": 0.0, "isotope": "93Nb", "quadrupole_coupling_size_MHz": 25.6, "highest_NQR_line_MHz": 4.26}, "Sb1": {"Vzz_1e21_V_per_m2": 0.49, "asymmetry": 0.0, "Vzz_axis": "along c", "isotope": "121Sb", "quadrupole_coupling_size_MHz": 6.48, "highest_NQR_line_MHz": 1.94}, "Sb2": {"Vzz_1e21_V_per_m2": -5.66, "asymmetry": 0.0, "Vzz_axis": "along c", "isotope": "121Sb", "quadrupole_coupling_size_MHz": 74.3, "highest_NQR_line_MHz": 22.3}, "Sb3": {"Vzz_1e21_V_per_m2": -0.77, "asymmetry": 0.0, "Vzz_axis": "along c", "isotope": "121Sb", "quadrupole_coupling_size_MHz": 10.1, "highest_NQR_line_MHz": 3.04}, "P1": {"Vzz_1e21_V_per_m2": -2.83, "asymmetry": 0.2}, "P2": {"Vzz_1e21_V_per_m2": -3.78, "asymmetry": 0.16}, "O1": {"Vzz_1e21_V_per_m2": 13.5, "asymmetry": 0.38, "isotope": "17O", "quadrupole_coupling_size_MHz": 8.33, "highest_NQR_line_MHz": 2.43}, "O2": {"Vzz_1e21_V_per_m2": 9.45, "asymmetry": 0.07, "isotope": "17O", "quadrupole_coupling_size_MHz": 5.85, "highest_NQR_line_MHz": 1.75}, "O3": {"Vzz_1e21_V_per_m2": 10.4, "asymmetry": 0.2, "isotope": "17O", "quadrupole_coupling_size_MHz": 6.42, "highest_NQR_line_MHz": 1.91}, "O4": {"Vzz_1e21_V_per_m2": 13.9, "asymmetry": 0.26, "isotope": "17O", "quadrupole_coupling_size_MHz": 8.61, "highest_NQR_line_MHz": 2.55}, "O5": {"Vzz_1e21_V_per_m2": 14.5, "asymmetry": 0.12, "isotope": "17O", "quadrupole_coupling_size_MHz": 8.99, "highest_NQR_line_MHz": 2.69}, "O6": {"Vzz_1e21_V_per_m2": 8.64, "asymmetry": 0.33, "isotope": "17O", "quadrupole_coupling_size_MHz": 5.35, "highest_NQR_line_MHz": 1.57}, "O7": {"Vzz_1e21_V_per_m2": 9.63, "asymmetry": 0.21, "isotope": "17O", "quadrupole_coupling_size_MHz": 5.96, "highest_NQR_line_MHz": 1.77}, "O8": {"Vzz_1e21_V_per_m2": 12.8, "asymmetry": 0.4, "isotope": "17O", "quadrupole_coupling_size_MHz": 7.93, "highest_NQR_line_MHz": 2.31}}}, "structure": {"cell": {"a": 8.567, "c": 22.251}, "sites": [["Nb", "3a", 0, 0, -0.0004], ["Sb", "3a", 0, 0, 0.2147], ["Sb", "3a", 0, 0, 0.4988], ["Sb", "3a", 0, 0, 0.7181], ["P", "9b", 0.0528, 0.6769, 0.2777], ["P", "9b", 0.0801, 0.3839, 0.7778], ["O", "9b", 0.0029, 0.1783, 0.7737], ["O", "9b", 0.0306, 0.8177, 0.9551], ["O", "9b", 0.0657, 0.8452, 0.5613], ["O", "9b", 0.0824, 0.8686, 0.2663], ["O", "9b", 0.1583, 0.7005, 0.3369], ["O", "9b", 0.1628, 0.3944, 0.1184], ["O", "9b", 0.1883, 0.4648, 0.7198], ["O", "9b", 0.2131, 0.4462, 0.8322]], "relaxed_in": "r²SCAN", "starting_structure": "a calculated one from the Alexandria database"}, "ground_state": {"method": "r²SCAN", "program": "dft", "energy_above_hull_meV_per_atom": 2, "magnetic_order": "none"}, "notes_on_the_results": {"notes": ["By Löwdin's projections, Sb1's p orbital along the axis of Vzz holds 0.55 electrons, and the two across it 0.55 each on average; Sb2's p orbital along the axis of Vzz holds 0.50 electrons, and the two across it 0.46 each on average; Sb3's p orbital along the axis of Vzz holds 0.55 electrons, and the two across it 0.55 each on average. These counts move charge from anions to cations, so they compare only between sites with like neighbours, and to about 0.03 electron. In our tests an imbalance of under 0.2 electron followed the gradient poorly."]}, "run_times": {"this_property": ["r²SCAN single point with electric field gradients (34 atoms, 98 k-points): 19 s on 16 vCPUs (AMD EPYC).", "r²SCAN single point (34 atoms, 98 k-points): 21 s on 16 vCPUs (AMD EPYC).", "Together these used 11 vCPU-minutes."]}}